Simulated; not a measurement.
{"formula": "Cs2PbMnCl6", "space_group": "Fm-3m", "property": "orbital make-up of the electronic states", "method": {"name": "r²SCAN+U+rVV10 (U = 1.7 eV on Mn), with Löwdin's projections of the states", "program": "our DFT code", "known_error": "In our tests on eleven compounds of Cr to Ni, VASP's U, which acts on other orbitals than our DFT code's, gave the d states 1 to 9 points more of the valence edge, in one made the lowest empty state another band's, and moved the d states' centre up by up to 0.4 eV and the anion's p down by up to 0.6 in the five where those were compared, while another choice of orbitals often changes a share by 10 to 60% of itself."}, "notes": ["Our DFT code projects the states on free atoms' orbitals, made orthogonal by Löwdin's method, and our own script averages over energy, so counts and shares are approximate.", "A shell's centre is the mean energy of the middle 80% of its filled states, over all its element's atoms, and its marks are the means around their 10% and 90% points. Its count includes its share of the bonds, so a formally empty shell has one too.", "Energies are from the valence-band top, and states are counted down to −12 eV, or −17 for Cs 5p, Pb 6s, Pb 6p and Cl 3p. A shell may have gaps between its marks, so its centre is a mean and needn't be a level. Weight in a distant band can pull a mark far out, and the centre too.", "The U lowers the filled states of the shell that it acts on and raises the empty ones, so these figures depend on its size.", "The shares of the highest filled and the lowest empty state are means over any states that are degenerate with them. Those within 0.3 eV can differ, since a flatter band nearby can outweigh that state.", "The rest of the states lies in shells that aren't named, such as most elements' outer s, or in no orbital, as between the atoms. Most metals' empty p shells aren't projected on, so their neighbours' counts and shares take in part of that weight.", "The empty d shell of Cs isn't projected on, so the other atoms' shares take in part of that weight.", "These states are calculated without spin–orbit coupling, which would split Cs 5p and Pb 6p.", "The remaining notes are on the crystal's structure and ground state.", "In our tests on five chlorides and bromides, the gap in r²SCAN with a U was up to 1.5 eV too narrow.", "With spin–orbit coupling a gap in r²SCAN+U+rVV10 is usually too narrow, so it needn't be nearer the real one than the gap without.", "r²SCAN+U+rVV10 can choose the wrong magnetic order, or give one to a crystal that really has none."], "structure": {"cell": {"a": 10.686}, "sites": [["Cs", "8c", 0.25, 0.25, 0.25], ["Pb", "4a", 0, 0, 0], ["Mn", "4b", 0.5, 0.5, 0.5], ["Cl", "24e", 0.2644, 0, 0]], "relaxed_in": "r²SCAN+U+rVV10 (U = 1.7 eV on Mn)", "starting_structure": "a calculated one from the Alexandria database"}, "values": {"filled_shells": {"Cs 5p": {"electrons_per_atom": 6.0, "centre_eV": -7.21, "lower_mark_eV": -7.3, "upper_mark_eV": -7.1}, "Pb 6s": {"electrons_per_atom": 1.9, "centre_eV": -6.33, "lower_mark_eV": -8.6, "upper_mark_eV": -0.9}, "Pb 6p": {"electrons_per_atom": 1.3, "centre_eV": null, "lower_mark_eV": null, "upper_mark_eV": -1.8}, "Mn 3d": {"electrons_per_atom": 5.2, "centre_eV": -3.05, "lower_mark_eV": -4.3, "upper_mark_eV": -1.0}, "Cl 3p": {"electrons_per_atom": 5.6, "centre_eV": -2.35, "lower_mark_eV": -4.1, "upper_mark_eV": -1.4}}, "shares_within_0.3_eV_of_the_valence_band_top_percent": {"Cl 3p": 59, "Mn 3d": 23, "Pb 6s": 13, "Pb 6p": 3, "the rest": 2}, "shares_within_0.3_eV_of_the_conduction_band_bottom_percent": {"Pb 6p": 53, "Mn 3d": 15, "Cl 3p": 5, "the rest": 26}, "shares_of_the_highest_filled_state_percent": {"Cl 3p": 61, "Mn 3d": 21, "Pb 6s": 14, "Pb 6p": 2, "the rest": 2}, "shares_of_the_lowest_empty_state_percent": {"Pb 6p": 57, "Mn 3d": 9, "Cl 3p": 3, "the rest": 31}}, "ground_state": {"method": "r²SCAN+U+rVV10", "program": "our DFT code", "energy_above_hull_meV_per_atom": 8, "magnetic_order": "antiferromagnetic"}, "notes_on_the_results": {"notes": ["Part of Pb 6p lies far down, among the s bands, which pull its lower mark down to −14.7 eV, and can pull its centre too, which comes out at −5.64 eV, so neither is given as a value.", "The highest energy at which Cs 5p holds most of the states is −7.13 eV, and the next band begins 2.35 eV above that."]}, "run_times": {"this_property": ["Our DFT code, r²SCAN+U+rVV10 single point with density of states (20 atoms, 4×4×4 k-mesh, 9×9×9 k-mesh for the density of states, spin-polarised): 1.7 min on 16 vCPUs (Intel Xeon)."]}}